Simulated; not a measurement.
{"formula": "Pb5Zr3Ti2O15", "space_group": "Cm", "property": "effective masses", "method": {"name": "r²SCAN without spin–orbit coupling or phonons, as the bare bands' conductivity masses, averaged over each edge's carriers at 300 K", "program": "The DFT code and BoltzTraP2 26.3.1", "known_error": "Without spin–orbit coupling, masses in compounds of Tl, Pb, Bi, Po or At can be far off, and in our tests on two lead chalcogenides were about four times the measured ones or more."}, "notes": ["A carrier's mass is the harmonic mean over directions.", "The distance to the next band is the least at one k-point, among the states within 0.1 eV of the edge.", "Spin–orbit coupling on its heavy atoms can change the masses markedly.", "Coordinates of k are in the reciprocal axes of the conventional cell.", "The remaining notes are on the crystal's structure and ground state.", "In a wide-gap oxide of Ti, V, Nb, Ta, Mo or W, the gap in r²SCAN is typically 0 to 15% below the measured edge of absorption, by our tests.", "With spin–orbit coupling a gap in r²SCAN is usually too narrow, so it needn't be nearer the real one than the gap without."], "structure": {"cell": {"a": 17.286, "b": 5.779, "c": 7.194, "beta": 105.52}, "sites": [["Pb", "2a", 0, 0, 0], ["Pb", "2a", 0.1833, 0, 0.8013], ["Pb", "2a", 0.3999, 0, 0.6043], ["Pb", "2a", 0.5895, 0, 0.4035], ["Pb", "2a", 0.7812, 0, 0.1879], ["Zr", "2a", 0.3885, 0, 0.0543], ["Zr", "2a", 0.7892, 0, 0.6551], ["Zr", "2a", 0.9903, 0, 0.454], ["Ti", "2a", 0.1926, 0, 0.2646], ["Ti", "2a", 0.5919, 0, 0.8634], ["O", "2a", 0.0918, 0, 0.3165], ["O", "2a", 0.2809, 0, 0.1229], ["O", "2a", 0.4908, 0, 0.9157], ["O", "2a", 0.6837, 0, 0.729], ["O", "2a", 0.8813, 0, 0.5072], ["O", "4b", 0.0426, 0.2635, 0.6335], ["O", "4b", 0.1386, 0.2482, 0.021], ["O", "4b", 0.236, 0.2525, 0.4132], ["O", "4b", 0.3436, 0.2383, 0.8215], ["O", "4b", 0.4469, 0.2581, 0.2245]], "relaxed_in": "r²SCAN", "starting_structure": "a calculated one from the Materials Project"}, "values": {"electron_mass_mₑ": 2.3, "electron_masses_by_direction_mₑ": {"along b": 1.2, "at 3° from a": 2.5, "at 3° from the normal to the ab plane": 10}, "electron_density_of_states_mass_mₑ": 3.7, "effective_density_of_conduction_states_at_300_K_per_cm3": 1.8e+20, "conduction_bottom_at": "zone-boundary point k = (0, 0, 0.5)", "distance_to_the_next_conduction_band_eV": 0.05, "hole_mass_mₑ": 0.81, "hole_masses_by_direction_mₑ": {"at 12° from a": 0.52, "along b": 1.1, "at 12° from the normal to the ab plane": 1.1}, "hole_density_of_states_mass_mₑ": 1.2, "effective_density_of_valence_states_at_300_K_per_cm3": 3.2e+19, "valence_top_at": "zone-boundary point k = (0, 0, 0.5)", "distance_to_the_next_valence_band_eV": 0.12}, "ground_state": {"method": "r²SCAN", "program": "dft", "energy_above_hull_meV_per_atom": 33, "magnetic_order": "none"}, "run_times": {"this_property": ["r²SCAN single point with band energies, 5 runs (25 atoms, 36 k-points): from 22 s (bands at 50 k-points) to 78 s (bands at 282 k-points) on 16 vCPUs (AMD EPYC), summing to 5.0 min.", "BoltzTraP2, band interpolation and Boltzmann transport (25 atoms, 9 bands, 562 irreducible k-points): 6 s on 4 vCPUs (Intel Xeon).", "Together these used 80 vCPU-minutes."]}}